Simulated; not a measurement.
{"formula": "TmAu3", "space_group": "Pmmn", "property": "relaxed structure and ground state", "method": {"name": "optB86b-vdW", "program": "VASP 6.6.1", "in_general": "The crystal is relaxed with density functional theory in VASP, a plane-wave PAW code, using optB86b-vdW, a nonlocal van der Waals functional, with spin. DFT starts from a learned potential's guess (PET-MAD or PET-OMat) where that lies near the starting structure, and from the starting structure too where the guess goes far. A few collinear magnetic orders are tried wherever a moment survives, and the relaxation keeps the starting symmetry unless such an order lowers it. All this is at 0 K, for perfectly ordered crystals, without zero-point energy, spin–orbit coupling or a Hubbard U. VASP gives the energies, forces and stresses, and our own optimiser moves the atoms and the cell, with the stress corrected for the finite cutoff.", "caveats": ["Holding 4f in the core can leave false steps in formation energy against La and Lu, which keep it in the valence. We haven't measured them in optB86b-vdW. A frozen 4f shell overstates the lanthanides' contraction. In our r²SCAN tests against measured cells, insulators' volumes were typically 2% too large with Pr or Nd and 1 to 2% too small with Dy to Tm, against 0.5% too large with Y, La or Lu.", "Our PAW files hold the 4f electrons of Tm in the core, as those of a trivalent ion, so its 4f moments and levels are left out unless a method treats that shell by name."]}, "notes": ["Tm is calculated as trivalent, with its 4f electrons held in the core, so their moment and levels are left out.", "Holding 4f in the core can leave false steps in formation energy against La and Lu, which keep it in the valence. We haven't measured them in optB86b-vdW. A frozen 4f shell overstates the lanthanides' contraction. In our r²SCAN tests against measured cells, insulators' volumes were typically 2% too large with Pr or Nd and 1 to 2% too small with Dy to Tm, against 0.5% too large with Y, La or Lu."], "structure": {"origin_choice": 2, "cell": {"a": 4.962, "b": 6.051, "c": 5.087}, "sites": [["Tm", "2a", 0.25, 0.25, 0.157], ["Au", "2b", 0.25, 0.75, 0.1635], ["Au", "4e", 0.25, 0.505, 0.6622]], "relaxed_in": "optB86b-vdW", "starting_structure": "a calculated one from the Materials Project", "before_relaxation": {"space_group": "Pmmn", "origin_choice": 2, "cell": {"a": 4.958, "b": 6.078, "c": 5.097}, "sites": [["Tm", "2a", 0.25, 0.25, 0.1543], ["Au", "2b", 0.25, 0.75, 0.1644], ["Au", "4e", 0.25, 0.5051, 0.6612]]}}, "values": {"volume_Å3_per_atom": 19.09, "density_g_per_cm3": 16.52, "formation_energy_eV_per_atom": -0.767, "band_gap_eV": 0.0, "magnetic_order_without_4f_moments": "none"}, "notes_on_the_results": {"notes": ["Relaxed TmAu₃: space group Pmmn, 8 atoms in the primitive cell, 19.09 Å³ per atom, 16.52 g/cm³", "Neighbours: Tm has 12 Au at 2.95 to 3.03 Å [anticuboctahedron]. Au1 has 8 Au (2 at 2.94, 2 at 2.95 and 4 at 3.05 Å) and 4 Tm (2 at 2.97 and 2 at 3.03 Å) [anticuboctahedron]. Au2 has 8 Au at 2.94 to 3.09 Å and 4 Tm (1 at 2.95, 1 at 3.00 and 2 at 3.03 Å) [anticuboctahedron].", "Formation energy: −0.767 eV per atom, from hcp Tm (space group P6_3/mmc) and fcc Au (space group Fm-3m).", "Magnetism: no moments. No lower state came from starting with parallel spins. Tm's 4f moment is left out, since its 4f electrons are held in the core.", "Band gap (optB86b-vdW): none, so it is a metal. The density of states at the Fermi level, averaged over about 0.1 eV, is 0.33 per eV per atom."]}, "run_times": {"this_calculation": ["The learned potential PET-OMat, first guess at the structure, which DFT may not use (8 atoms): 9 s on 4 vCPUs (AMD EPYC).", "VASP, optB86b-vdW single point, 4 runs (8 atoms): from 37 s (36 k-points, spin-polarised, light settings) to 2.8 min (300 k-points) on 16 vCPUs, summing to 6.7 min.", "The learned potential PET-OMat, finite-difference Hessian to precondition DFT's relaxation, 2 runs (8 atoms): 10 s each on 4 vCPUs (AMD EPYC).", "VASP, optB86b-vdW relaxation, 2 runs (8 atoms): 4.2 min (120 k-points, 4 steps) and 4.6 min (300 k-points, 3 steps) on 16 vCPUs (AMD EPYC).", "VASP, optB86b-vdW single point with band energies (8 atoms, 300 k-points, bands at 170 k-points): 2.3 min on 16 vCPUs (AMD EPYC).", "Together these used 4.8 vCPU-hours."]}}